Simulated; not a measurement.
{"formula": "Co2As2O7", "space_group": "C2/m", "property": "magnetic ordering temperature, exchange couplings and magnons", "method": {"name": "r²SCAN+U (U = 2.3 eV on Co) fit to collinear orders' energies, with a classical Monte Carlo", "program": "The DFT code and UppASD 6.0.2", "known_error": "On oxides and fluorides with a U it was mostly too low, and came within a quarter of the measured ordering temperature for 7 of 9 in our first test but only 1 of 11 in a second, where it gave 0.1 to 2 times the measured one, and it was far too high for a ferromagnetic iodide."}, "notes": ["The couplings are from the energies of collinear orders, with the relaxed crystal held. 20 runs were made, in cells of up to 22 atoms. The k-meshes have 36 to 80 points.", "The magnons are from linear spin-wave theory without anisotropy.", "The Curie–Weiss temperature is much rougher than an ordering temperature, and can have the wrong sign where couplings compete.", "A coupling's neighbours are the number of such pairs that an atom of its first site has, on average.", "With the same couplings, quantum spins S would have mean-field and Curie–Weiss temperatures (S + 1)/S times as large as these classical ones.", "With a U the couplings and magnons may still be too strong. Classical spins order too low, which can hide that in the temperature.", "The remaining notes are on the crystal's structure and ground state.", "A real form can lie above another if it is made at high pressure or temperature. DFT can also misrank two forms, as r²SCAN puts rutile above anatase, and hcp Co above bcc.", "In our tests on oxides, the gap in r²SCAN with a U missed measured ones by 0.5 eV on average, and was about as often too wide as too narrow.", "r²SCAN+U can choose the wrong magnetic order, or give one to a crystal that really has none."], "caution": "The crystal's structure or ground state is in some doubt; see the notes after the results.", "values": {"neel_temperature_K": 25, "mean_field_temperature_K": 37, "curie_weiss_temperature_K": -39, "model_keeps_the_order": true, "magnon_bandwidth_meV": 6.4, "fastest_magnon_speed_km_per_s": 2.7, "slowest_magnon_speed_km_per_s": 1.8, "mean_spins_with_what_they_induce_μB": {"Co": 3.0}, "chief_couplings": [{"pair": "Co–Co", "distance_Å": 3.27, "neighbours": 1, "spins": "opposed", "J_meV": -1.56}, {"pair": "Co–Co", "distance_Å": 3.45, "neighbours": 2, "spins": "opposed", "J_meV": -3.05}, {"pair": "Co–Co", "distance_Å": 4.79, "neighbours": 2, "spins": "opposed", "J_meV": -0.13}, {"pair": "Co–Co", "distance_Å": 5.24, "neighbours": 1, "spins": "opposed", "J_meV": -0.53}, {"pair": "Co–Co", "distance_Å": 5.3, "neighbours": 2, "spins": "parallel", "J_meV": 0.09}, {"pair": "Co–Co", "distance_Å": 5.39, "neighbours": 4, "spins": "parallel", "J_meV": -0.02}, {"pair": "Co–Co", "distance_Å": 5.8, "neighbours": 2, "spins": "parallel", "J_meV": 0.01}, {"pair": "Co–Co", "distance_Å": 6.6, "neighbours": 2, "spins": "parallel", "J_meV": -0.11}, {"pair": "Co–Co", "distance_Å": 6.72, "neighbours": 4, "spins": "opposed", "J_meV": -0.34}, {"pair": "Co–Co", "distance_Å": 7.1, "neighbours": 2, "spins": "parallel", "J_meV": -0.03}]}, "structure": {"cell": {"a": 6.603, "b": 8.509, "c": 4.791, "beta": 102.37}, "sites": [["Co", "4g", 0, 0.3079, 0], ["As", "4i", 0.235, 0, 0.4045], ["O", "2c", 0, 0, 0.5], ["O", "4i", 0.399, 0, 0.726], ["O", "8j", 0.2371, 0.1649, 0.2132]], "relaxed_in": "r²SCAN+U (U = 2.3 eV on Co)", "starting_structure": "a calculated one from the Materials Project"}, "ground_state": {"method": "r²SCAN+U", "program": "dft", "energy_above_hull_meV_per_atom": 22, "magnetic_order": "antiferromagnetic"}, "notes_on_the_results": {"notes": ["They are fitted to E = −Σ J e·e over pairs of unit vectors, so a positive J favours parallel spins. There are 11 couplings, out to 7.3 Å, which take in those of longer bonds. Of the couplings, 1 is too small to tell from none, and taken as none. The fit has no separate term for one bond within that reach. The fit misses the energies by 0.01 meV per spin, where those energies span 9.8 meV per spin.", "All of one atom's couplings add up to: Co +9.65 meV. In such a sum each counts as positive where it favours this order. In the model, parallel spins lie 9.8 meV per spin above this order, with the structure held.", "In the model this order is stable against every small turn, so no spiral, canting or other order lies lower.", "The remaining notes are on the crystal's structure and ground state.", "Another structure of this formula, a measured one (COD 2104872) in space group P-1, lies 8 meV per atom below the crystal."]}, "run_times": {"this_property": ["r²SCAN+U single point, 13 runs (spin-polarised): from 13 s (11 atoms, 80 k-points) to 46 s (22 atoms, 36 k-points) on 4 vCPUs (AMD EPYC), summing to 5.4 min.", "r²SCAN+U single point, 7 runs (22 atoms, spin-polarised): from 11 s (40 k-points) to 2.0 min (48 k-points) on 16 vCPUs (AMD EPYC), summing to 5.1 min.", "UppASD, classical Heisenberg Monte Carlo temperature scan with the model's ground state and spin waves (4 spins and 44 couplings per cell, supercells of some thousands of spins): 21 s on 16 vCPUs (AMD EPYC).", "Together these used 1.8 vCPU-hours."]}}